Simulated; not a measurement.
{"formula": "Na2Ga2GeS6", "space_group": "Fdd2", "property": "relaxed structure and ground state", "method": {"name": "r²SCAN", "program": "ABINIT 10.8.3", "in_general": "The crystal is relaxed with density functional theory in ABINIT, a plane-wave PAW code, using r²SCAN, a meta-GGA functional, with spin. DFT starts from a learned potential's guess (PET-MAD or PET-OMat) where that lies near the starting structure, and from the starting structure too where the guess goes far. A few collinear magnetic orders are tried wherever a moment survives, and the relaxation keeps the starting symmetry unless such an order lowers it. All this is at 0 K, for perfectly ordered crystals, without zero-point energy, spin–orbit coupling, a Hubbard U or long-range dispersion forces. ABINIT's PAW files are the JTH set, which was made with PBE."}, "values": {"volume_Å3_per_atom": 23.84, "density_g_per_cm3": 2.85, "formation_energy_eV_per_atom": -0.966, "band_gap_eV": 3.21, "least_direct_gap_eV": 3.21, "magnetic_order": "none"}, "structure": {"cell": {"a": 12.597, "b": 22.696, "c": 7.337}, "sites": [["Na", "16b", 0.0833, 0.205, 0], ["Ga", "16b", 0.1091, 0.1171, 0.5378], ["Ge", "8a", 0, 0, 0.2535], ["S", "16b", 0.0503, 0.425, 0.5809], ["S", "16b", 0.0643, 0.3615, 0.0681], ["S", "16b", 0.1109, 0.2736, 0.6765]], "relaxed_in": "r²SCAN", "starting_structure": "a measured one from the Crystallography Open Database", "before_relaxation": {"space_group": "Fdd2", "cell": {"a": 12.405, "b": 22.73, "c": 7.274}, "sites": [["Na", "16b", 0.0814, 0.2052, 0], ["Ga", "16b", 0.1151, 0.1153, 0.5307], ["Ge", "8a", 0, 0, 0.259], ["S", "16b", 0.0478, 0.4241, 0.5792], ["S", "16b", 0.0608, 0.3635, 0.0667], ["S", "16b", 0.1069, 0.2725, 0.6837]]}}, "measured": ["Measured at an unlisted temperature: a = 12.405 Å, b = 22.730 Å and c = 7.274 Å (Yohannan and Vidyasagar, Journal of Solid State Chemistry, 2016; COD 1561497). The relaxed volume is 2.3% larger. In the measured cell, the relaxed fractional coordinates put every atom within 0.10 Å of its measured place."], "notes_on_the_results": {"notes": ["Relaxed Na₂Ga₂GeS₆: space group Fdd2, 22 atoms in the primitive cell, 23.84 Å³ per atom, 2.85 g/cm³", "Neighbours: Na has 6 S (4 at 2.81 to 2.92 and 2 at 3.45 to 3.60 Å) [1 more S at 3.97 Å]. Ga has 4 S (1 at 2.25, 1 at 2.27 and 2 at 2.31 Å) [GaS₄ tetrahedron, angles 101 to 115°]. Ge has 4 S (2 at 2.22 and 2 at 2.23 Å) [GeS₄ tetrahedron]. S1 has 1 Ge at 2.22 Å, 1 Ga at 2.31 Å (Ge–S–Ga 102°) and 2 Na at 2.92 and 3.45 Å. S2 has 2 Ga at 2.25 and 2.27 Å (108° apart) and 2 Na at 2.82 and 3.60 Å. S3 has 1 Ge at 2.23 Å, 1 Ga at 2.31 Å (Ge–S–Ga 107°) and 2 Na at 2.81 and 2.86 Å. The shortest Ga–Ge distance is 3.51 Å, Ga–Ga 3.66 Å and Na–Ga 3.89 Å.", "Formation energy: −0.966 eV per atom, from bcc Na (space group Im-3m), α-Ga (space group Cmce), Ge (space group Fd-3m) and orthorhombic S₈ (space group Fddd).", "Magnetism: no moments survive from a start with parallel spins.", "Band gap (r²SCAN): 3.21 eV, direct, at Γ."]}, "run_times": {"this_calculation": ["ABINIT, r²SCAN single point, 2 runs (22 atoms): 8.0 min (48 k-points) and 9.6 min (15 k-points, spin-polarised, light settings) on 16 vCPUs.", "The learned potential PET-OMat, finite-difference Hessian to precondition DFT's relaxation (22 atoms): 12 s on 4 vCPUs (AMD EPYC).", "ABINIT, r²SCAN relaxation (22 atoms, 15 k-points, 3 steps): 14 min on 16 vCPUs (Intel Xeon).", "ABINIT, r²SCAN single point with band energies (22 atoms, 18 k-points, bands at 31 k-points): 8.2 min on 16 vCPUs (Intel Xeon).", "Together these used 11 vCPU-hours."]}}